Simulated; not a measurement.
{"film": "amorphous In–Zn oxide (In:Zn = 1:1)", "defect": "one added H", "method": "Plane-wave PAW DFT in VASP 6.6.1, with the potentials In_d, Ga_d_GW, Zn, O and H, at 450 eV, in a periodic amorphous cell of about 72 metal atoms, made self-consistent at the one k-point (¼, ¼, ¼). Each run begins with a rough one in PBEsol, which in a charged cell gives a BRMIX warning, as it starts from neutral atoms. Every run is a single point at a structure that r²SCAN relaxed in our DFT code, in a cell that a learned potential had quenched. A defect's structure is a minimum from a search about one site. It needn't be the lowest there, nor its charge the stable one. The cell has one defect for about 100 O, and a uniform background cancels any charge. Its O are matched to the perfect film's by the least movement, which also names any vacant site, and a distance from the defect is from the nearest of that site and its H. r²SCAN and LAK are meta-GGAs, and HSE06 is a screened hybrid. A quadrupole coupling, as NMR sees it, is C_Q = eQV_zz/h, where V_zz is the largest principal value in size of the electric field gradient at the nucleus, with the atoms at rest and no spin. η is that tensor's asymmetry, from 0 to 1, and near 1 the sign of C_Q means little. Q is 2.85783 for ²H, −25.58 for ¹⁷O, 772 for ¹¹⁵In, 107 for ⁷¹Ga and 122 for ⁶⁷Zn, in mb (Pyykkö, Mol. Phys. 116, 1328, 2018), the last good to 8%. The cores are frozen, so their polarisation is left out. The atoms described are any H, any hydroxyl's O, the nearest metal to any H on metal and, where electrons are trapped, the nearby metal or pair of metals whose spheres gain most s electrons in r²SCAN. Beside an H, those must also match the metals that hold the electrons in our DFT code. If that leaves no O or no metal, the most changed one is added, which is that within 4 Å whose 1s level the defect moves most, up or down. In, Ga and Zn count as bonded to O within 2.65, 2.35 and 2.5 Å, and to H within 2.45, 2.2 and 2.25, and H to O within 1.3.", "film's_making": "The film is modelled by 7 cubic, periodic and stoichiometric cells of 162 atoms, with no surface and no hydrogen of their own. A learned potential cooled each from a melt, at 10 K/ps from 1,900 to 700 K, at no pressure. 5 more of this film's cells were dropped for beginning to crystallise. r²SCAN relaxed the cells to zero pressure, though a cube keeps a shear stress of about 1 GPa, and aged them: it put a vacancy (neutral, and +2) or a proton at each O, or a hydride beside each metal atom, relaxed, undid that and relaxed again, and kept any form that was over 0.04 eV lower with no O–O or metal–metal bond. A wider search can still find lower ones. A sputtered or ALD film isn't made so, and its structure may differ.", "known_errors": "Against PySCF's r²SCAN with all electrons in 11 small molecules, the gradients at In, Ga and Zn were on average 10 to 12% too small with the usual potentials, and 2 to 4% with semicore ones, which free the next s and p shells. With either they were about 4% too small at O, and 3% too large at H. In four cells of amorphous InGaZnO₄, semicore potentials raised In's by 10%, Ga's by 9% and Zn's by 4%. No value here is corrected for that. In five defects' cells with the usual potentials, a cutoff of 600 eV or four k-points moved an element's in r²SCAN by under 1% on average. No larger cell was tried, and no second code has repeated a film.", "lab_check": "Against seven measured couplings of Zn, Ga and O in crystalline oxides and hydroxides, r²SCAN's median miss was 20%, which misses our bar of 15%, LAK's 20% and HSE06's 18%. r²SCAN's were 20 to 26% too small at three Ga, 43% at the one Zn, and up to 17% too large at three O. With semicore potentials, which we tried afterwards, its median miss was 18%. We found none at In or H, or in a film.", "series": "Quadrupole couplings: added H atoms in amorphous In–Zn oxide (In:Zn = 1:1)", "cell": {"name": "cell 2, site 93", "atoms_with_no_defect": "In36 Zn36 O90", "side_Å": 12.77, "film's_density_g/cm³": 6.32}, "charge": "−1", "hydrogen_is": "a hydroxyl", "atoms_within_4_Å_of_the_defect_or_described_below,_by_their_numbers_in_this_cell,_xyz_in_Å": "H 162: 0.00 0.00 0.00; O 130: -0.09 -0.97 -0.20; O 122: 0.15 1.55 0.28; Zn 67: -0.13 0.98 2.14; Zn 71: -0.18 -0.93 -2.18; Zn 39: -0.92 1.96 -1.23; In 23: 1.92 -1.90 0.19; O 100: 2.88 -0.05 0.58; O 102: -1.73 0.52 -2.33; In 30: 2.11 2.12 0.34; O 88: 1.54 -2.30 -1.84; O 127: -2.09 1.29 2.31; O 137: 1.71 1.64 2.47; Zn 65: -0.38 -2.21 2.59; O 134: -0.25 -0.48 3.47; O 93: 1.17 0.15 -3.34; O 109: 0.86 -3.11 1.49; Zn 47: -3.20 -0.48 -1.56; In 6: -2.67 -2.40 0.64; O 126: -2.59 2.68 -0.46; O 149: 0.40 2.88 -2.48; O 140: -3.86 -0.16 0.23", "about_this_form": ["A wider search in r²SCAN has since found a lower form at this site and charge.", "In r²SCAN this form's highest filled level lies over the conduction edge or within 0.3 eV of it, so in a larger cell the band may take its electrons.", "Its H is bonded as at charge +1, and metals nearby trap the two further electrons. Except in Ga-rich films with no In, such forms nearly always lie over their site's form at +1 in HSE06, even with the Fermi level at the conduction edge."], "nuclei": [{"nucleus": "²H of atom 162", "is": "a hydroxyl's H", "neighbours_(and_how_many_O_each_metal_has)": "nearest O at 0.999 and 1.58 Å; its O has Zn at 1.98 Å (5 O), In at 2.24 Å (5 O)", "C_Q_MHz": {"r²SCAN": 0.191, "LAK": 0.189, "HSE06": 0.192}, "η": {"r²SCAN": 0.09, "LAK": 0.1, "HSE06": 0.09}}, {"nucleus": "¹⁷O of atom 130", "is": "a hydroxyl's O", "neighbours_(and_how_many_O_each_metal_has)": "Zn at 1.98 Å (5 O), In at 2.24 Å (5 O); H at 0.999 Å", "from_the_defect_Å": 1.0, "in_the_perfect_film": "Zn at 1.97 Å (4 O), In at 2.07 Å (5 O), Zn at 2.10 Å (5 O), Zn at 2.11 Å (5 O)", "moved_from_there_Å": 2.06, "in_the_perfect_film_in_r²SCAN": {"C_Q_MHz": -4.27, "η": 0.49}, "C_Q_MHz": {"r²SCAN": 3.33, "LAK": -3.46, "HSE06": 3.51}, "η": {"r²SCAN": 0.89, "LAK": 0.97, "HSE06": 0.85}}, {"nucleus": "¹¹⁵In of atom 6", "is": "a metal with a share of the trapped electrons", "neighbours": "O at 2.08, 2.18, 2.33 and 2.57 Å; nearest metal Zn at 2.82 Å", "from_the_defect_Å": 3.64, "in_the_perfect_film": "O at 2.01, 2.07, 2.10, 2.24 and 2.35 Å; nearest metal Zn at 2.99 Å", "moved_from_there_Å": 0.31, "s_electrons_gained_in_r²SCAN": 0.16, "in_the_perfect_film_in_r²SCAN": {"C_Q_MHz": 232, "η": 0.92}, "C_Q_MHz": {"r²SCAN": -343, "LAK": -357, "HSE06": -371}, "η": {"r²SCAN": 0.59, "LAK": 0.57, "HSE06": 0.58}}], "other_atoms_within_4_Å": {"columns": "the atom (and its neighbours), its distance from the defect in Å, C_Q in MHz in the perfect film in r²SCAN, the same here in r²SCAN, LAK and HSE06, and η here in r²SCAN", "rows": ["O 122 (InZn2) 1.58 3.06 3.75 3.37 3.98 0.18", "Zn 67 (4 O) 2.36 33.5 40.6 41.5 40.7 0.14", "Zn 71 (5 O) 2.37 23.5 22.5 23.0 22.8 0.77", "Zn 39 (4 O) 2.49 -12.9 17.8 18.1 17.9 0.81", "In 23 (5 O, was 4 O) 2.70 235 148 146 157 0.63", "O 100 (In2Zn2) 2.94 4.24 3.52 3.29 3.68 0.19", "O 102 (InZn3) 2.95 2.74 2.92 2.78 3.02 0.24", "In 30 (6 O) 3.00 321 -317 -315 -335 0.85", "O 88 (In2Zn2) 3.32 3.73 3.13 2.98 3.25 0.54", "O 127 (In2Zn2) 3.37 1.70 2.40 2.27 2.55 0.36", "O 137 (InZn3) 3.42 1.34 0.95 0.88 0.99 0.94", "Zn 65 (4 O) 3.43 33.7 31.3 31.8 32.0 0.82", "O 134 (InZn3) 3.51 3.82 3.38 3.22 3.39 0.37", "O 93 (InZn3) 3.55 -2.01 -1.70 -1.57 -1.86 0.89", "O 109 (InZn2) 3.56 4.74 4.04 3.63 4.30 0.09", "Zn 47 (4 O, was 5 O) 3.59 12.0 -20.5 -20.7 -21.0 0.93", "O 126 (In2Zn) 3.75 5.28 5.15 4.66 5.47 0.68", "O 149 (InZn3) 3.83 -2.14 -2.19 -2.08 -2.26 0.88", "O 140 (In3Zn) 3.87 1.92 3.08 2.86 3.25 0.58"]}, "run_times": ["r²SCAN ground state, with core levels and field gradients, in VASP, 2 runs (162 to 163 atoms): 959 to 1,083 s each on 16 vCPUs (AMD EPYC).", "LAK ground state, with core levels and field gradients, in VASP (163 atoms): 1,050 s on 16 vCPUs (AMD EPYC).", "HSE06 ground state, with core levels and field gradients, in VASP (163 atoms): 2,648 s on 16 vCPUs (AMD EPYC)."]}